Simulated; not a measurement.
{"material": "amorphous SiO₂/largely crystalline HfO₂ with an oxide layer of 50% Ca and 50% Pb", "family": "dipole layers between amorphous silica and largely crystalline hafnia", "design": {"dopant": "Ca", "codopant": "Pb", "share": 50}, "added_cations_1e14_per_cm2": {"Ca": 3.63, "Pb": 3.63}, "method": "Learned potentials made this structure. NEP89 quenched the two films, and PET-MAD relaxed them, and then, with every mass set to 25 u, melted the middle of the stack at 5000 K, held it at 3200 K for 4.5 ps, cooled it to 1400 K in 9 ps and then to 100 K, and relaxed it. r²SCAN at 500 eV (PAW, Γ point, dipole correction) then relaxed it for up to 12 steps, towards 0.12 eV/Å. Atoms tagged 0 stayed where the potentials put them, and those tagged 2 moved as one body. The undoped stacks' and crystalline oxides' values were calculated beforehand in the DFT code, with the same PAW files. A threshold shift is the vacuum step of a blank, which is the same stack with a layer of HfO₂, less this stack's.", "check_against_measurements": "This method missed its check: for six elements, differences between mean shifts were 0.32 V off, where 0.25 was allowed and predicting no change gives 0.44. That supports a large change's direction, and not its size. The other quantities are unchecked. No measured shift was compared for Ca. No measured shift was compared for Pb.", "limits": "There is no silicon channel, gate metal or fixed charge, and the layer was put at the interface by hand. The potentials have no explicit long-range electrostatics. PET-MAD's energies favour large dipoles more than r²SCAN's do, so it probably exaggerates differences between layers. The slab's free faces can set its gap. The melt's height is fixed by an assumed volume for each oxide, which the added thickness mostly repeats.", "note": "This is one small glass. Its step scatters from glass to glass by 0.6 to 1.2 V, depending on the layer, so only the mean of many is a prediction. A state's shares are as the DFT code divides it among the atoms, and another division would give other shares.", "zero_of_the_shifts": "The blank only adds HfO₂ to HfO₂, which should shift nothing, yet its vacuum step lies 0.26 ± 0.05 V from that of the stack with no layer, for an unknown cause. So the zero of these shifts is unsure by about that much, and those from the blank were mostly more negative than the measured ones.", "threshold_shift_of_all_cells_V": {"mean": -0.841, "standard_error": 0.073, "cells": 128, "mean_from_the_stack_with_no_layer": -0.576}, "r2SCAN": {"vacuum_step_hafnia_less_silica_eV": -1.025, "slab_gap_eV": 3.148, "highest_filled_state_shares": {"Si": 0.06, "O": 0.93, "Hf": 0.0, "Ca": 0.0, "Pb": 0.01}, "lowest_empty_state_shares": {"Si": 0.01, "O": 0.43, "Hf": 0.11, "Ca": 0.01, "Pb": 0.44}, "threshold_shift_V": -0.892, "largest_force_left_eV_per_angstrom": 0.347, "dopants": {"Ca": {"effective_coordination_number": 4.13, "oxygen_bond_angstrom": 2.296, "share_of_its_oxygens_on_Si": 0.69, "share_of_its_oxygens_on_Hf": 0.46}, "Pb": {"effective_coordination_number": 3.85, "oxygen_bond_angstrom": 2.312, "share_of_its_oxygens_on_Si": 0.15, "share_of_its_oxygens_on_Hf": 0.77}}, "Si_O_Si_bridges": 42, "oxygens_on_one_Si": 11, "O_O_bonds": 0}, "structure_from_the_learned_potentials": {"cell_angstrom": [10.5, 10.5, 29.0], "elements": "Si Si O O Si O Si O O O O O Si O O O Si O O O O Si O O Si O O O O O Si O O O O O O Si O O Si O O O Si O O O O O O Si O Si O O O Si O Si Si O Si Si Si Si Si O Si O Si O O O O Hf O Hf O O Hf O O Hf Hf Hf O Hf Hf O Hf O O O O O O O O Hf Hf O O O Hf Hf O Hf O O O O O Hf O O Hf Hf O O O Hf O O O O O Hf O O O Hf Hf O O O O Hf Hf Hf O O O O O Ca Ca Pb Ca O O O Pb O Pb O Ca Pb O O", "tags": "1110110010101001010011110011100110001110111001110010000001111010000001102221222211111211211112222121222122122211211222111121112111222122112121211111111111111111", "positions_angstrom": [[1.186, 5.167, 15.676], [1.119, 5.698, 12.718], [9.311, 7.843, 10.114], [8.092, 8.083, 7.863], [0.018, 1.686, 8.42], [0.49, 7.001, 11.952], [3.524, 4.917, 7.888], [3.116, 3.634, 6.944], [1.809, 9.884, 10.085], [4.098, 6.416, 5.397], [4.006, 2.983, 11.556], [0.769, 2.7, 5.967], [7.584, 9.418, 12.944], [2.774, 8.664, 6.366], [2.64, 6.227, 7.529], [7.71, 1.593, 9.742], [5.498, 5.743, 6.029], [10.174, 1.138, 10.238], [1.29, 6.825, 5.441], [4.812, 10.078, 5.961], [4.281, 8.575, 10.304], [4.722, 3.427, 10.136], [2.694, 5.634, 12.532], [3.295, 1.923, 13.761], [6.309, 0.128, 6.155], [5.06, 5.32, 7.535], [0.194, 4.396, 12.29], [8.574, 4.007, 13.982], [3.618, 4.39, 9.422], [6.863, 2.955, 7.598], [2.055, 2.389, 6.924], [5.148, 2.066, 9.326], [3.587, 0.29, 15.992], [10.346, 6.828, 7.782], [1.585, 2.335, 8.482], [8.13, 5.674, 8.876], [8.024, 10.48, 11.676], [8.646, 1.296, 10.993], [8.879, 2.47, 12.018], [6.619, 6.899, 5.973], [0.864, 0.22, 11.046], [10.228, 0.352, 7.722], [6.445, 6.777, 10.544], [3.594, 10.123, 8.396], [2.75, 7.057, 6.136], [8.297, 5.016, 11.45], [6.14, 4.192, 10.296], [3.877, 0.452, 11.211], [6.418, 1.572, 5.396], [9.166, 7.465, 5.541], [6.148, 8.927, 12.504], [3.431, 10.082, 6.789], [10.021, 4.987, 6.03], [7.791, 7.989, 6.255], [2.642, 0.963, 6.426], [6.151, 4.342, 5.421], [6.517, 0.387, 7.74], [9.105, 4.042, 12.46], [0.042, 9.603, 11.851], [3.439, 9.871, 9.993], [3.226, 1.634, 12.155], [9.66, 3.036, 7.951], [7.223, 5.426, 10.283], [9.029, 7.041, 8.702], [10.364, 6.546, 6.171], [6.956, 3.012, 5.965], [6.589, 1.735, 8.625], [8.534, 3.008, 5.568], [9.867, 3.431, 6.376], [1.616, 1.358, 11.903], [9.889, 8.104, 11.636], [7.341, 9.453, 5.702], [6.028, 7.402, 23.598], [8.42, 9.151, 21.591], [3.221, 0.401, 23.546], [5.618, 3.96, 17.708], [5.699, 2.152, 21.787], [9.837, 0.398, 22.076], [6.028, 0.402, 23.599], [3.171, 9.152, 21.589], [0.448, 7.326, 18.348], [0.024, 4.121, 16.21], [4.096, 3.866, 19.885], [3.197, 2.024, 19.437], [0.085, 3.891, 18.243], [7.172, 9.151, 23.176], [1.949, 7.479, 19.647], [8.011, 2.118, 19.361], [4.586, 7.401, 22.072], [6.847, 5.711, 17.803], [3.086, 9.182, 19.399], [1.873, 0.336, 19.605], [7.091, 7.421, 19.78], [5.699, 5.651, 21.786], [3.17, 2.152, 21.589], [0.779, 0.398, 23.602], [3.17, 5.654, 21.589], [7.112, 0.299, 19.319], [8.469, 3.902, 23.55], [8.107, 5.604, 19.49], [1.924, 5.648, 23.177], [6.028, 3.902, 23.6], [0.449, 9.15, 21.788], [4.31, 8.755, 17.761], [7.173, 5.65, 23.177], [1.924, 2.149, 23.176], [1.438, 5.084, 18.99], [7.173, 2.15, 23.177], [0.778, 3.899, 23.604], [3.219, 3.901, 23.545], [4.337, 5.77, 17.913], [4.436, 7.446, 19.967], [8.42, 2.152, 21.592], [5.719, 7.332, 18.302], [0.749, 5.894, 14.298], [3.22, 7.402, 23.548], [9.836, 7.399, 22.077], [4.587, 3.902, 22.072], [4.356, 0.396, 19.833], [1.513, 2.408, 18.345], [9.469, 3.84, 19.925], [3.176, 5.735, 19.527], [0.448, 5.649, 21.79], [2.451, 4.132, 15.498], [0.856, 1.139, 16.128], [6.929, 2.392, 17.586], [0.448, 2.15, 21.792], [2.649, 1.966, 15.866], [5.586, 5.699, 13.362], [1.66, 9.152, 17.734], [0.78, 7.399, 23.601], [1.925, 9.148, 23.176], [9.836, 3.899, 22.077], [9.646, 7.463, 19.962], [8.469, 7.402, 23.551], [8.469, 0.4, 23.549], [9.629, 0.37, 19.877], [8.265, 9.151, 19.423], [4.588, 0.403, 22.074], [0.435, 0.456, 18.196], [5.698, 9.152, 21.786], [9.708, 9.131, 17.906], [8.42, 5.653, 21.592], [9.478, 2.058, 17.878], [5.666, 4.108, 15.755], [9.25, 2.379, 15.553], [4.062, 4.258, 13.81], [8.643, 8.385, 15.831], [6.52, 8.882, 10.129], [7.114, 8.655, 17.492], [6.938, 3.898, 19.573], [4.02, 2.451, 17.553], [5.783, 0.364, 17.218], [8.662, 8.153, 12.693], [7.052, 5.595, 14.826], [9.535, 5.759, 18.071], [4.668, 7.097, 12.0], [2.957, 8.695, 15.923], [1.318, 6.456, 16.68], [7.863, 10.024, 14.423]]}, "structure_after_r2SCAN": {"cell_angstrom": [10.5, 10.5, 29.0], "elements": "Si Si O O Si O Si O O O O O Si O O O Si O O O O Si O O Si O O O O O Si O O O O O O Si O O Si O O O Si O O O O O O Si O Si O O O Si O Si Si O Si Si Si Si Si O Si O Si O O O O Hf O Hf O O Hf O O Hf Hf Hf O Hf Hf O Hf O O O O O O O O Hf Hf O O O Hf Hf O Hf O O O O O Hf O O Hf Hf O O O Hf O O O O O Hf O O O Hf Hf O O O O Hf Hf Hf O O O O O Ca Ca Pb Ca O O O Pb O Pb O Ca Pb O O", "tags": "1110110010101001010011110011100110001110111001110010000001111010000001102221222211111211211112222121222122122211211222111121112111222122112121211111111111111111", "positions_angstrom": [[1.473, 4.788, 15.551], [1.211, 5.674, 12.72], [9.39, 7.795, 10.11], [8.092, 8.083, 7.863], [0.014, 1.688, 8.418], [0.506, 7.028, 12.108], [3.524, 4.917, 7.888], [3.116, 3.634, 6.944], [1.73, 9.818, 10.017], [4.098, 6.416, 5.397], [4.023, 2.889, 11.478], [0.769, 2.7, 5.967], [7.527, 9.407, 12.85], [2.774, 8.664, 6.366], [2.64, 6.227, 7.529], [7.704, 1.629, 9.745], [5.498, 5.743, 6.029], [10.16, 1.145, 10.221], [1.29, 6.825, 5.441], [4.812, 10.078, 5.961], [4.124, 8.404, 10.225], [4.733, 3.419, 10.097], [2.759, 5.574, 12.42], [3.465, 1.645, 13.596], [6.309, 0.128, 6.155], [5.06, 5.32, 7.535], [0.235, 4.426, 12.254], [8.618, 4.153, 13.916], [3.622, 4.392, 9.417], [6.863, 2.955, 7.598], [2.055, 2.389, 6.924], [5.138, 2.068, 9.275], [3.8, 0.03, 15.826], [10.346, 6.828, 7.782], [1.585, 2.335, 8.482], [8.13, 5.674, 8.876], [8.03, 10.521, 11.673], [8.642, 1.329, 10.988], [8.881, 2.531, 11.989], [6.619, 6.899, 5.973], [0.833, 0.184, 10.998], [10.22, 0.361, 7.72], [6.412, 6.78, 10.475], [3.594, 10.123, 8.396], [2.75, 7.057, 6.136], [8.322, 5.063, 11.4], [6.145, 4.182, 10.289], [3.898, 0.322, 11.074], [6.418, 1.572, 5.396], [9.166, 7.465, 5.541], [6.1, 8.948, 12.348], [3.431, 10.082, 6.789], [10.021, 4.987, 6.03], [7.791, 7.989, 6.255], [2.642, 0.963, 6.426], [6.151, 4.342, 5.421], [6.517, 0.387, 7.74], [9.144, 4.107, 12.405], [0.029, 9.593, 11.848], [3.352, 9.743, 9.935], [3.283, 1.501, 12.014], [9.66, 3.036, 7.951], [7.211, 5.437, 10.26], [9.029, 7.041, 8.702], [10.364, 6.546, 6.171], [6.956, 3.012, 5.965], [6.589, 1.735, 8.625], [8.534, 3.008, 5.568], [9.867, 3.431, 6.376], [1.659, 1.308, 11.797], [9.901, 8.079, 11.64], [7.341, 9.453, 5.702], [6.381, 7.159, 23.275], [8.773, 8.908, 21.268], [3.573, 0.158, 23.222], [5.988, 3.707, 17.545], [6.052, 1.909, 21.464], [10.19, 0.155, 21.753], [6.38, 0.159, 23.275], [3.524, 8.91, 21.265], [0.707, 7.157, 18.035], [0.27, 3.76, 15.978], [4.655, 3.637, 19.591], [3.431, 1.9, 19.098], [0.554, 3.55, 18.032], [7.524, 8.908, 22.852], [2.208, 7.046, 19.294], [8.41, 1.856, 19.105], [4.939, 7.159, 21.748], [7.266, 5.498, 17.54], [3.386, 8.942, 19.119], [2.144, 0.107, 19.228], [7.411, 7.168, 19.533], [6.052, 5.408, 21.463], [3.523, 1.91, 21.266], [1.131, 0.155, 23.278], [3.523, 5.412, 21.266], [7.413, 0.107, 19.069], [8.821, 3.66, 23.227], [8.479, 5.355, 19.2], [2.276, 5.406, 22.853], [6.38, 3.66, 23.277], [0.801, 8.907, 21.465], [4.614, 8.504, 17.498], [7.526, 5.408, 22.853], [2.276, 1.906, 22.853], [2.15, 3.818, 19.207], [7.525, 1.908, 22.853], [1.131, 3.657, 23.281], [3.572, 3.658, 23.221], [4.711, 5.484, 17.649], [4.717, 7.178, 19.663], [8.773, 1.91, 21.269], [6.047, 7.078, 18.056], [1.018, 5.784, 14.351], [3.573, 7.159, 23.224], [10.188, 7.156, 21.753], [4.94, 3.66, 21.749], [4.602, 0.178, 19.5], [1.966, 1.948, 17.588], [9.842, 3.567, 19.638], [3.45, 5.369, 19.199], [0.801, 5.407, 21.466], [2.688, 3.75, 15.24], [1.048, 0.505, 15.718], [7.411, 2.22, 17.239], [0.8, 1.907, 21.468], [2.678, 1.583, 15.612], [5.641, 5.585, 13.189], [1.963, 8.804, 17.453], [1.132, 7.156, 23.278], [2.277, 8.905, 22.852], [10.189, 3.656, 21.754], [9.965, 7.273, 19.625], [8.822, 7.159, 23.228], [8.822, 0.157, 23.226], [9.928, 0.108, 19.568], [8.539, 8.946, 19.131], [4.94, 0.16, 21.75], [0.725, 0.143, 17.809], [6.051, 8.909, 21.462], [9.974, 8.903, 17.578], [8.773, 5.411, 21.268], [9.908, 1.845, 17.667], [6.036, 3.917, 15.54], [8.828, 2.539, 15.562], [4.32, 3.984, 13.702], [8.819, 8.302, 15.512], [6.35, 8.873, 10.041], [7.396, 8.439, 17.267], [7.34, 3.649, 19.295], [4.536, 2.194, 17.39], [5.976, 0.183, 16.994], [8.606, 8.138, 12.615], [7.068, 5.646, 14.681], [10.061, 5.416, 17.927], [4.614, 6.99, 11.928], [3.284, 8.459, 15.656], [1.833, 5.766, 16.834], [7.791, 9.944, 14.351]]}, "run_times": ["melt and quench of 2 cells with the learned potential PET-MAD, 64 runs (160 atoms): 2,418 to 5,605 s each on 4 vCPUs (AMD EPYC, Intel Xeon).", "r²SCAN relaxation, 128 runs (160 atoms): 101 to 1,026 s each on 16 vCPUs (AMD EPYC, Intel Xeon).", "HSE06 single point, 4 runs (160 atoms): 413 to 654 s each on 16 vCPUs (AMD EPYC)."]}